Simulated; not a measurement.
{"formula": "C14H20N2O3", "space_group": "C2", "property": "electric field gradients and quadrupole couplings", "method": {"name": "r²SCAN+rVV10", "program": "dft", "known_error": "In our tests on 74 crystals, 83 quadrupole couplings of various elements lay typically 10% from the measured ones, and within 25% four times in five, though small ones can be far off."}, "notes": ["The gradients are for atoms at rest. Vzz is the tensor's principal value of largest size. A coupling is the size of eQVzz/h, for the isotope's tabulated quadrupole moment Q (Stone, IAEA, INDC(NDS)-0833, 2021). A site's number counts its element's sites in the structure's order.", "Our tests had no ²H, and no ¹⁴N in a molecule. Where water or a CH₃, NH₃ or NH₄ group turns, a measured coupling is an average, and can be far smaller.", "The remaining notes are on the crystal's structure and ground state.", "In a crystal of molecules, the gap in r²SCAN+rVV10 was typically 35 to 45% narrower than by G₀W₀ in our tests."], "caution": "Some of these results are doubtful; see the notes after them.", "values": {"sites": {"C1": {"Vzz_1e21_V_per_m2": 0.85, "asymmetry": 0.46}, "C2": {"Vzz_1e21_V_per_m2": 2.41, "asymmetry": 0.28}, "C3": {"Vzz_1e21_V_per_m2": 3.1, "asymmetry": 0.1}, "C4": {"Vzz_1e21_V_per_m2": -0.48, "asymmetry": 0.64}, "C5": {"Vzz_1e21_V_per_m2": 0.69, "asymmetry": 0.8}, "C6": {"Vzz_1e21_V_per_m2": 0.92, "asymmetry": 0.62}, "C7": {"Vzz_1e21_V_per_m2": 3.56, "asymmetry": 0.62}, "C8": {"Vzz_1e21_V_per_m2": -0.44, "asymmetry": 0.53}, "C9": {"Vzz_1e21_V_per_m2": -3.02, "asymmetry": 0.03}, "C10": {"Vzz_1e21_V_per_m2": 3.63, "asymmetry": 0.61}, "C11": {"Vzz_1e21_V_per_m2": 2.88, "asymmetry": 0.07}, "C12": {"Vzz_1e21_V_per_m2": 0.66, "asymmetry": 0.29}, "C13": {"Vzz_1e21_V_per_m2": 2.56, "asymmetry": 0.26}, "C14": {"Vzz_1e21_V_per_m2": 3.09, "asymmetry": 0.09}, "H1": {"Vzz_1e21_V_per_m2": 2.66, "asymmetry": 0.03, "isotope": "2H", "quadrupole_coupling_size_MHz": 0.184, "highest_NQR_line_MHz": 0.139}, "H2": {"Vzz_1e21_V_per_m2": 2.69, "asymmetry": 0.02, "isotope": "2H", "quadrupole_coupling_size_MHz": 0.186, "highest_NQR_line_MHz": 0.141}, "H3": {"Vzz_1e21_V_per_m2": 2.71, "asymmetry": 0.03, "isotope": "2H", "quadrupole_coupling_size_MHz": 0.187, "highest_NQR_line_MHz": 0.142}, "H4": {"Vzz_1e21_V_per_m2": 2.86, "asymmetry": 0.08, "isotope": "2H", "quadrupole_coupling_size_MHz": 0.198, "highest_NQR_line_MHz": 0.152}, "H5": {"Vzz_1e21_V_per_m2": 2.92, "asymmetry": 0.05, "isotope": "2H", "quadrupole_coupling_size_MHz": 0.202, "highest_NQR_line_MHz": 0.154}, "H6": {"Vzz_1e21_V_per_m2": 2.71, "asymmetry": 0.06, "isotope": "2H", "quadrupole_coupling_size_MHz": 0.187, "highest_NQR_line_MHz": 0.143}, "H7": {"Vzz_1e21_V_per_m2": 2.69, "asymmetry": 0.06, "isotope": "2H", "quadrupole_coupling_size_MHz": 0.186, "highest_NQR_line_MHz": 0.142}, "H8": {"Vzz_1e21_V_per_m2": 2.7, "asymmetry": 0.03, "isotope": "2H", "quadrupole_coupling_size_MHz": 0.187, "highest_NQR_line_MHz": 0.142}, "H9": {"Vzz_1e21_V_per_m2": 2.71, "asymmetry": 0.04, "isotope": "2H", "quadrupole_coupling_size_MHz": 0.187, "highest_NQR_line_MHz": 0.142}, "H10": {"Vzz_1e21_V_per_m2": 2.76, "asymmetry": 0.03, "isotope": "2H", "quadrupole_coupling_size_MHz": 0.191, "highest_NQR_line_MHz": 0.144}, "H11": {"Vzz_1e21_V_per_m2": 3.17, "asymmetry": 0.2, "isotope": "2H", "quadrupole_coupling_size_MHz": 0.219, "highest_NQR_line_MHz": 0.176}, "H12": {"Vzz_1e21_V_per_m2": 2.76, "asymmetry": 0.02, "isotope": "2H", "quadrupole_coupling_size_MHz": 0.191, "highest_NQR_line_MHz": 0.144}, "H13": {"Vzz_1e21_V_per_m2": 3.03, "asymmetry": 0.24, "isotope": "2H", "quadrupole_coupling_size_MHz": 0.209, "highest_NQR_line_MHz": 0.169}, "H14": {"Vzz_1e21_V_per_m2": 2.87, "asymmetry": 0.05, "isotope": "2H", "quadrupole_coupling_size_MHz": 0.198, "highest_NQR_line_MHz": 0.151}, "H15": {"Vzz_1e21_V_per_m2": 2.69, "asymmetry": 0.03, "isotope": "2H", "quadrupole_coupling_size_MHz": 0.186, "highest_NQR_line_MHz": 0.141}, "H16": {"Vzz_1e21_V_per_m2": 2.73, "asymmetry": 0.03, "isotope": "2H", "quadrupole_coupling_size_MHz": 0.188, "highest_NQR_line_MHz": 0.143}, "H17": {"Vzz_1e21_V_per_m2": 2.61, "asymmetry": 0.02, "isotope": "2H", "quadrupole_coupling_size_MHz": 0.18, "highest_NQR_line_MHz": 0.136}, "H18": {"Vzz_1e21_V_per_m2": 2.93, "asymmetry": 0.06, "isotope": "2H", "quadrupole_coupling_size_MHz": 0.203, "highest_NQR_line_MHz": 0.155}, "H19": {"Vzz_1e21_V_per_m2": 2.86, "asymmetry": 0.06, "isotope": "2H", "quadrupole_coupling_size_MHz": 0.198, "highest_NQR_line_MHz": 0.151}, "H20": {"Vzz_1e21_V_per_m2": 2.92, "asymmetry": 0.21, "isotope": "2H", "quadrupole_coupling_size_MHz": 0.202, "highest_NQR_line_MHz": 0.162}, "O1": {"Vzz_1e21_V_per_m2": -15.1, "asymmetry": 0.28, "isotope": "17O", "quadrupole_coupling_size_MHz": 9.34, "highest_NQR_line_MHz": 2.76}, "O2": {"Vzz_1e21_V_per_m2": -13.2, "asymmetry": 0.65, "isotope": "17O", "quadrupole_coupling_size_MHz": 8.19, "highest_NQR_line_MHz": 2.3}, "O3": {"Vzz_1e21_V_per_m2": 24.1, "asymmetry": 0.79, "isotope": "17O", "quadrupole_coupling_size_MHz": 14.9, "highest_NQR_line_MHz": 4.08}, "N1": {"Vzz_1e21_V_per_m2": -7.13, "asymmetry": 0.33, "Vzz_axis": "at 90° to the line to its nearest atom, an H", "isotope": "14N", "quadrupole_coupling_size_MHz": 3.53, "highest_NQR_line_MHz": 2.93}, "N2": {"Vzz_1e21_V_per_m2": -10.6, "asymmetry": 0.98, "isotope": "14N", "quadrupole_coupling_size_MHz": 5.26, "highest_NQR_line_MHz": 5.24}}}, "structure": {"cell": {"a": 14.151, "b": 5.055, "c": 18.111, "beta": 105.34}, "sites": [["C", "4c", 0.0743, 0, 0.1235], ["C", "4c", 0.089, 0.428, 0.7129], ["C", "4c", 0.0951, 0.4377, 0.7906], ["C", "4c", 0.089, 0.9405, 0.2648], ["C", "4c", 0.1071, 0.8824, 0.4075], ["C", "4c", 0.1227, 0.8452, 0.1962], ["C", "4c", 0.1213, 0.9455, 0.0597], ["C", "4c", 0.1334, 0.78, 0.3364], ["C", "4c", 0.1347, 0.6216, 0.6795], ["C", "4c", 0.1338, 0.7903, 0.5505], ["C", "4c", 0.146, 0.6409, 0.8357], ["C", "4c", 0.1413, 0.6899, 0.4737], ["C", "4c", 0.1871, 0.8241, 0.7249], ["C", "4c", 0.192, 0.8326, 0.8025], ["H", "4c", -0.0034, 0.9469, 0.1035], ["H", "4c", 0.009, 0.9296, 0.2518], ["H", "4c", 0.0279, 0.913, 0.3958], ["H", "4c", 0.0501, 0.2684, 0.6776], ["H", "4c", 0.0613, 0.284, 0.8163], ["H", "4c", 0.0775, 0.2126, 0.1354], ["H", "4c", 0.1023, 0.5012, 0.4607], ["H", "4c", 0.1091, 0.1496, 0.2753], ["H", "4c", 0.1092, 0.5739, 0.3261], ["H", "4c", 0.1057, 0.6346, 0.1864], ["H", "4c", 0.1235, 0.4059, 0.581], ["H", "4c", 0.1412, 0.0759, 0.4234], ["H", "4c", 0.1271, 0.3492, 0.0375], ["H", "4c", 0.1497, 0.65, 0.8962], ["H", "4c", 0.2024, 0.8648, 0.2087], ["H", "4c", 0.2133, 0.7777, 0.3477], ["H", "4c", 0.219, 0.6437, 0.4803], ["H", "4c", 0.2234, 0.9728, 0.6995], ["H", "4c", 0.2322, 0.9913, 0.8373], ["H", "4c", 0.2461, 0.1828, 0.9734], ["O", "4c", 0.1344, 0.0277, 0.5662], ["O", "4c", 0.1403, 0.7174, 0.0414], ["O", "4c", 0.1756, 0.1328, 0.9599], ["N", "4c", 0.1298, 0.5949, 0.6011], ["N", "4c", 0.1423, 0.16, 0.0245]], "relaxed_in": "r²SCAN+rVV10", "starting_structure": "a measured one from the Crystallography Open Database"}, "ground_state": {"method": "r²SCAN+rVV10", "program": "dft", "energy_above_hull_meV_per_atom": 154, "magnetic_order": "none"}, "notes_on_the_results": {"notes": ["By Löwdin's projections, N1's p orbital along the axis of Vzz holds 1.60 electrons, and the two across it 1.24 each on average; N2's p orbital along the axis of Vzz holds 1.61 electrons, and the two across it 1.13 each on average. These counts move charge from anions to cations, so they compare only between sites with like neighbours, and to about 0.03 electron. In our tests such counts followed large changes of a gradient, but not always those of about 10%.", "Where the asymmetry is near 1, Vzz's sign and axis say little.", "The remaining notes are on the crystal's structure and ground state.", "Its volume ends 8% smaller than in the measured structure from which it began. The calculation leaves out thermal and zero-point expansion."]}, "run_times": {"this_property": ["r²SCAN+rVV10 single point with electric field gradients (78 atoms, 80 k-points): 29 s on 16 vCPUs (AMD EPYC).", "r²SCAN+rVV10 single point (78 atoms, 80 k-points): 54 s on 16 vCPUs (AMD EPYC).", "Together these used 22 vCPU-minutes."]}}